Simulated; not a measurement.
{"film": "amorphous In–Ga–Zn oxide (In:Ga:Zn = 2:1:2)", "defect": "an oxygen vacancy", "method": "Plane-wave PAW DFT in VASP 6.6.1, with the potentials In_d, Ga_d_GW, Zn, O and H, at 450 eV, in a periodic amorphous cell of about 72 metal atoms, made self-consistent at the one k-point (¼, ¼, ¼). Each run begins with a rough one in PBEsol, which in a charged cell gives a BRMIX warning, as it starts from neutral atoms. Every run is a single point at a structure that r²SCAN relaxed in our DFT code, in a cell that a learned potential had quenched. A defect's structure is a minimum from a search about one site. It needn't be the lowest there, nor its charge the stable one. The cell has one defect for about 100 O, and a uniform background cancels any charge. Its O are matched to the perfect film's by the least movement, which also names any vacant site, and a distance from the defect is from the nearest of that site and its H. r²SCAN and LAK are meta-GGAs, and HSE06 is a screened hybrid. A shift is a core electron's binding energy, as XPS sees it, less its element's mean in the perfect cell. An initial-state shift has no hole, and is that of the depth of r²SCAN's 1s level, for the metals too. A shift with the hole comes from the cost in total energy of taking an electron from one atom's O 1s, In 3d, Ga 2p or Zn 2p shell and out of the cell, while the valence electrons relax, without spin, and the atoms and the other core electrons are held. That cost less the 1s level's depth is set against its mean over eight O, or two atoms of that metal, drawn at random from the perfect cell, and the difference is added to the initial-state shift. A defect's cell is aligned with the perfect one on the levels of the half of the atoms that lie furthest from the defect. The atoms described are any hydroxyl's O, the nearest metal to any H on metal and, where electrons are trapped, the nearby metal or pair of metals whose spheres gain most s electrons in r²SCAN. Beside an H, those must also match the metals that hold the electrons in our DFT code. If that leaves no O or no metal, the most changed one is added, which is that within 4 Å whose 1s level the defect moves most, up or down. In, Ga and Zn count as bonded to O within 2.65, 2.35 and 2.5 Å, and to H within 2.45, 2.2 and 2.25, and H to O within 1.3.", "film's_making": "The film is modelled by 7 cubic, periodic and stoichiometric cells of 161 atoms, with no surface and no hydrogen of their own. A learned potential cooled each from a melt, at 10 K/ps from 1,900 to 700 K, at no pressure. 1 more of this film's cells was dropped for beginning to crystallise. r²SCAN relaxed the cells to zero pressure, though a cube keeps a shear stress of about 1 GPa, and aged them: it put a vacancy (neutral, and +2) or a proton at each O, or a hydride beside each metal atom, relaxed, undid that and relaxed again, and kept any form that was over 0.04 eV lower with no O–O or metal–metal bond. A wider search can still find lower ones. A sputtered or ALD film isn't made so, and its structure may differ.", "known_errors": "An initial-state shift can have the wrong sign beside a defect: in our first 450 or so defects, r²SCAN's hole added 0.4 to 1.0 eV at a hydroxyl, and took 0.3 to 1.0 eV from a metal with trapped electrons, 0.2 ± 0.1 from a hydride's metal and 0.1 ± 0.2 from an O beside a vacancy. Beside a charged defect that was alone, with no free carriers, the shifts would be roughly 0.2 eV higher for each positive charge and lower for each negative one, which can be 100% of them, and that isn't added. The few drawn atoms leave the zero of the shifts with a hole unsure by about 0.04 eV, or 8% of a shift of 0.5 eV. In five defects' cells, a cutoff of 600 eV or four k-points moved r²SCAN's shifts by at most 0.01 eV, or 2% of their mean size. Between gases, such shifts were within about 5% of those of PySCF with all electrons, though each metal had only two or three gases. No larger cell was tried, and no second code has repeated a film.", "lab_check": "Against hydroxyls' measured O 1s shifts in eight crystalline hydroxides and oxyhydroxides, r²SCAN's were 14% (0.16 eV) off on average, mostly too small, which passes our bar of 25%. LAK's and HSE06's were 12% off. In amorphous InGaZnO₄, ZnGa₂O₄ and ZnAl₂O₄, seven separations of O 1s from a metal's line, less the same in that metal's own oxide, were 92% (0.23 eV) off in r²SCAN, which misses that bar, though the sources themselves scatter by 0.1 to 0.3 eV. The shifts of metal–metal bonds in GaSe and InSe had the right sign and were 33% too small, but are too few for a test. No shift at a vacancy or a hydride was checked.", "series": "XPS shifts: oxygen vacancies in amorphous In–Ga–Zn oxide (In:Ga:Zn = 2:1:2)", "cell": {"name": "cell 2, site 93", "atoms_with_no_defect": "In28 Ga14 Zn28 O91", "side_Å": 12.71, "film's_density_g/cm³": 6.03}, "charge": "0", "metals_about_the_vacant_site_in_the_perfect_film": "In2GaZn", "atoms_within_4_Å_of_the_defect_or_described_below,_by_their_numbers_in_this_cell,_xyz_in_Å": "the vacant site: 0.00 0.00 0.00; Zn 44: 1.51 -0.18 0.12; In 24: -0.99 -0.57 1.47; Ga 28: -0.60 -2.08 -1.23; O 128: -2.01 -1.50 -0.29; In 6: -1.14 2.26 -0.37; O 113: 0.64 -1.34 -2.34; O 109: -2.48 1.02 0.96; O 93: 0.54 2.21 -1.87; Zn 59: 0.93 0.48 -2.91; O 149: -0.24 0.84 2.98; O 102: 2.83 -0.06 -1.39; O 83: 0.43 3.05 0.87; O 118: 2.66 -0.12 1.78; O 132: -2.36 1.26 -1.85; O 122: 0.19 -3.28 -0.04; In 13: -3.46 -0.08 -0.71; O 98: 0.06 -2.04 3.04; Ga 36: 2.10 2.93 -1.22; O 139: 3.27 2.15 -0.04; Zn 61: 0.51 2.71 2.87", "about_this_form": ["In r²SCAN this form's highest filled level lies 0.3 to 0.7 eV under the conduction edge. "], "atoms": [{"line": "O 1s of atom 139", "is": "the most changed O within 4 Å", "neighbours_(and_how_many_O_each_metal_has)": "Ga at 1.83 Å (4 O), Ga at 1.95 Å (5 O), In at 2.21 Å (6 O)", "from_the_defect_Å": 3.92, "in_the_perfect_film": "Ga at 1.86 Å (4 O), Ga at 2.04 Å (5 O), Zn at 2.12 Å (4 O), In at 2.24 Å (6 O)", "moved_from_there_Å": 0.25, "initial-state_shift_in_r²SCAN_eV": -0.26, "of_which_the_change_from_the_perfect_film_eV": -0.44, "shift_with_the_hole_eV": {"r²SCAN": -0.13, "LAK": -0.11, "HSE06": -0.13}}, {"line": "Zn 2p of atom 44", "is": "a metal with a share of the trapped electrons", "neighbours": "O at 2.01 and 2.02 Å; nearest metal In at 2.87 Å", "from_the_defect_Å": 1.52, "in_the_perfect_film": "O at 1.88, 1.99, 2.00 and 2.12 Å; nearest metal Ga at 2.82 Å", "moved_from_there_Å": 0.56, "s_electrons_gained_in_r²SCAN": 0.09, "initial-state_shift_in_r²SCAN_eV": 1.12, "of_which_the_change_from_the_perfect_film_eV": 0.71, "shift_with_the_hole_eV": {"r²SCAN": 0.34, "LAK": 0.31, "HSE06": 0.32}}, {"line": "In 3d of atom 24", "is": "a metal with a share of the trapped electrons", "neighbours": "O at 2.20, 2.24, 2.24, 2.32 and 2.39 Å; nearest metal Zn at 2.87 Å", "from_the_defect_Å": 1.86, "in_the_perfect_film": "O at 2.16, 2.17, 2.17, 2.19, 2.24 and 2.28 Å; nearest metal Ga at 3.03 Å", "moved_from_there_Å": 0.32, "s_electrons_gained_in_r²SCAN": 0.09, "initial-state_shift_in_r²SCAN_eV": 0.41, "of_which_the_change_from_the_perfect_film_eV": 0.24, "shift_with_the_hole_eV": {"r²SCAN": -0.13, "LAK": -0.12, "HSE06": -0.21}}], "other_atoms_within_4_Å": {"columns": "the atom (and its neighbours), its distance from the defect in Å, its initial-state shift in r²SCAN, and the change in that from the perfect film, in eV", "rows": ["Ga 28 (4 O, was 5 O) 2.49 -0.02 0.13", "O 128 (In2GaZn) 2.53 -0.03 0.29", "In 6 (5 O, was 6 O) 2.56 -0.03 0.25", "O 113 (InGaZn) 2.77 -0.07 0.27", "O 109 (In3Ga) 2.85 0.28 0.15", "O 93 (InGaZn2) 2.94 0.36 0.12", "Zn 59 (5 O, was 4 O) 3.09 0.02 0.12", "O 149 (In3Zn) 3.10 0.09 -0.07", "O 102 (InGaZn2, was InGaZn) 3.15 0.10 0.07", "O 83 (InGaZn) 3.20 -0.19 0.15", "O 118 (In2GaZn) 3.20 0.33 -0.16", "O 132 (In3) 3.25 -0.25 0.13", "O 122 (In2Ga) 3.28 -0.38 0.08", "In 13 (5 O) 3.54 0.11 0.12", "O 98 (In4) 3.66 0.51 -0.16", "Ga 36 (4 O) 3.80 -0.12 -0.10", "Zn 61 (5 O) 3.98 -0.15 -0.04"]}, "initial-state_shifts_in_r²SCAN_of_the_cell's_90_O": {"mean_change_from_the_perfect_film_of_the_12_within_4_Å_eV": 0.03, "greatest_eV": {"here": 0.87, "at_the_same_sites_in_the_perfect_film": 0.9}, "number_over_+0.8_eV": {"here": 1, "at_the_same_sites_in_the_perfect_film": 1}}, "mean_seconds_for_one_hole_on_16_vCPUs,_with_the_last_two_starting_from_r²SCAN's_orbitals": {"the start in PBEsol": 206, "r²SCAN": 373, "LAK": 423, "HSE06": 2450}, "run_times": ["r²SCAN ground state, with core levels and field gradients, in VASP, 2 runs (160 to 161 atoms): 382 to 639 s each on 16 vCPUs (AMD EPYC, Intel Xeon).", "single points with a core hole in r²SCAN, then LAK, then HSE06, in VASP, 3 runs (160 atoms): 3,138 to 3,674 s each on 16 vCPUs (AMD EPYC, Intel Xeon).", "LAK ground state, with core levels and field gradients, in VASP (160 atoms): 633 s on 16 vCPUs (Intel Xeon).", "HSE06 ground state, with core levels and field gradients, in VASP (160 atoms): 2,467 s on 16 vCPUs (Intel Xeon)."]}